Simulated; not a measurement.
{"formula": "KAlWO5", "space_group": "C2/c", "property": "effective masses", "method": {"name": "r²SCAN without spin–orbit coupling or phonons, as the bare bands' conductivity masses, averaged over each edge's carriers at 300 K", "program": "The DFT code and BoltzTraP2 26.3.1", "known_error": "We have no test on bands as narrow as its holes', whose masses depend strongly on the functional, and whose real carriers often hop as small polarons, while in our tests the electrons' masses of 12 semiconductors were 8% off HSE06's."}, "notes": ["A carrier's mass is the harmonic mean over directions.", "The distance to the next band is the least at one k-point, among the states within 0.1 eV of the edge.", "Spin–orbit coupling on its heavy atoms can change the masses markedly.", "Coordinates of k are in the reciprocal axes of the conventional cell.", "The remaining notes are on the crystal's structure and ground state.", "In a wide-gap oxide of Ti, V, Nb, Ta, Mo or W, the gap in r²SCAN is typically 0 to 15% below the measured edge of absorption, by our tests."], "caution": "Some of these results are doubtful; see the notes after them.", "values": {"electron_mass_mₑ": 1.9, "electron_masses_by_direction_mₑ": {"at 5° from c": 0.72, "at 5° from the normal to the bc plane": 5.6, "along b": 20}, "electron_density_of_states_mass_mₑ": 4.9, "effective_density_of_conduction_states_at_300_K_per_cm3": 2.7e+20, "conduction_bottom_at": "zone-boundary point k = (0.5, 0.5, 0)", "distance_to_the_next_conduction_band_eV": 0.14, "hole_mass_mₑ": 4.5, "hole_masses_by_direction_mₑ": {"normal to the bc plane": 3.0, "along b": 5.4, "along c": 6.6}, "hole_density_of_states_mass_mₑ": 7.7, "effective_density_of_valence_states_at_300_K_per_cm3": 5.3e+20, "valence_top_at": "Γ", "distance_to_the_next_valence_band_eV": 0.02}, "structure": {"cell": {"a": 6.994, "b": 9.096, "c": 7.395, "beta": 116.06}, "sites": [["K", "4e", 0, 0.3295, 0.25], ["Al", "4e", 0, 0.6876, 0.25], ["W", "4a", 0, 0, 0], ["O", "4e", 0, 0.0538, 0.25], ["O", "8f", 0.0833, 0.1941, 0.607], ["O", "8f", 0.2126, 0.4318, 0.8972]], "relaxed_in": "r²SCAN", "starting_structure": "a calculated one from the Alexandria database"}, "ground_state": {"method": "r²SCAN", "program": "dft", "energy_above_hull_meV_per_atom": 79, "magnetic_order": "none"}, "notes_on_the_results": {"notes": ["HSE06 puts the valence top near k = (0.4, 0, −0.1), so the holes' masses may differ from these."]}, "run_times": {"this_property": ["r²SCAN single point with band energies, 5 runs (16 atoms, 45 k-points): from 6 s (bands at 88 k-points) to 23 s (bands at 287 k-points) on 16 vCPUs, summing to 75 s.", "BoltzTraP2, band interpolation and Boltzmann transport (16 atoms, 7 bands, 600 irreducible k-points): 9 s on 4 vCPUs (AMD EPYC).", "Together these used 21 vCPU-minutes."]}}